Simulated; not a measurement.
{"formula": "TlPmGeBr6", "space_group": "P312", "property": "band gap", "method": {"name": "HSE06, without phonons or spin–orbit coupling, but for the values that name the coupling", "program": "our DFT code", "known_error": "In our tests on ten halides of Tl or Pb, HSE06 without spin–orbit coupling missed the measured gap by 0.3 eV on average, either way."}, "notes": ["HSE06's band edges were sought on its k-mesh, at points where the ground state's bands lie at or near their edges, and where its own levels pointed to a narrower gap. So a place that symmetry doesn't fix is usually taken from those bands, and is only rough.", "Real 4f levels can lie within the gap, and absorb light below it.", "In our tests on five halides of Tl or Pb, HSE06's gap with the coupling was 0.4 to 1.0 eV narrower than the measured one.", "Coordinates of k are in the reciprocal axes of the conventional cell.", "The remaining notes are on the crystal's structure and ground state.", "Pm is calculated as trivalent, with its 4f electrons held in the core, so their moment and levels are left out. Its PAW file is pslibrary's, regenerated with an added f projector that was set by agreement with VASP.", "The ground state's values with spin–orbit coupling are our DFT code's without it, plus the changes that VASP finds in r²SCAN, since our DFT code can't add it with our PAW files that hold 4f electrons in the core."], "caution": "The crystal's structure or ground state is in some doubt; see the notes after the results.", "structure": {"cell": {"a": 7.324, "c": 6.863}, "sites": [["Tl", "1a", 0, 0, 0], ["Pm", "1d", "1/3", "2/3", 0.5], ["Ge", "1f", "2/3", "1/3", 0.5], ["Br", "6l", 0.3751, 0.0079, 0.2618]], "relaxed_in": "r²SCAN+rVV10", "starting_structure": "a calculated one from the Alexandria database"}, "values": {"band_gap_eV": 3.86, "gap_type": "indirect", "valence_top_at": "Γ", "conduction_bottom_at": "near k = (0.44, −0.22, 0.28)", "least_direct_gap_eV": 4.19, "least_direct_gap_at": "near k = (0.44, −0.22, 0.28)", "band_gap_with_spin_orbit_eV": 3.69, "least_direct_gap_with_spin_orbit_eV": 3.93}, "ground_state": {"method": "r²SCAN+rVV10", "program": "our DFT code", "energy_above_hull_meV_per_atom": 55, "band_gap_eV": 3.36, "band_gap_with_spin_orbit_eV": 3.19, "magnetic_order_without_4f_moments": "none"}, "notes_on_the_results": {"notes": ["The gap with spin–orbit coupling is HSE06's, less the 0.17 eV that the coupling takes from the gap in VASP's r²SCAN on this structure. That is only an estimate, and may be too wide, since VASP's band edges weren't searched for. The least direct gap with it is estimated in the same way. The coupling can't be added in our DFT code, since our PAW files with 4f electrons in the core are only scalar-relativistic.", "The remaining notes are on the crystal's structure and ground state.", "The ground state's band edges weren't searched for again with spin–orbit coupling, so its gap with that may be too wide."]}, "run_times": {"this_property": ["Our DFT code, HSE06 single point with band energies (9 atoms, 3×3×3 k-mesh, bands at 6 k-points): 2.3 min on 16 vCPUs (Intel Xeon)."]}}